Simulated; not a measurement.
{"formula": "SrFeO2Cl", "space_group": "C2/m", "property": "effective masses", "method": {"name": "r²SCAN+U without spin–orbit coupling or phonons, as the bare bands' conductivity masses, averaged over each edge's carriers at 300 K", "program": "The DFT code and BoltzTraP2 26.3.1"}, "notes": ["A carrier's mass is the harmonic mean over directions.", "The distance to the next band is the least at one k-point, among the states within 0.1 eV of the edge.", "The masses are averaged over magnetic domains.", "The moments are held in their order, which a real crystal may have lost at 300 K. Another order, even of nearly the same energy, can halve or double a heavy mass.", "Values are capped at 50 mₑ. A heavier mass is only rough, and the interpolation's noise can make it far too light.", "These masses can depend strongly on the U, and with the same U two codes differed by a quarter in one of our tests. Real carriers in such a crystal may hop as small polarons, which are left out.", "The remaining notes are on the crystal's structure and ground state.", "In our tests on oxides, the gap in r²SCAN with a U missed measured ones by 0.5 eV on average, and was about as often too wide as too narrow.", "r²SCAN+U can choose the wrong magnetic order, or give one to a crystal that really has none."], "caution": "Some of these results are doubtful; see the notes after them.", "structure": {"cell": {"a": 10.057, "b": 3.934, "c": 9.341, "beta": 102.74}, "sites": [["Sr", "4i", 0.1053, 0, 0.2898], ["Fe", "4i", 0.3621, 0, 0.9981], ["O", "4i", 0.1828, 0, 0.0472], ["O", "4i", 0.4784, 0, 0.85], ["Cl", "4i", 0.1647, 0, 0.623]], "relaxed_in": "r²SCAN+U (U = 2.5 eV on Fe)", "starting_structure": "a calculated one, made by putting other elements into a structure from the Materials Project or the Crystallography Open Database and relaxing it with the learned potential PET-OMat"}, "values": {"electron_mass_mₑ": 33, "electron_masses_by_direction_mₑ": {"along a": 20, "along b": 26, "normal to the ab plane": "over 50"}, "electron_density_of_states_mass_mₑ": 14, "effective_density_of_conduction_states_at_300_K_per_cm3": 1.4e+21, "distance_to_the_next_conduction_band_of_its_spin_eV": 0.01, "hole_mass_mₑ": 27, "hole_masses_by_direction_mₑ": {"along b": 17, "along a": 20, "normal to the ab plane": "over 50"}, "hole_density_of_states_mass_mₑ": 13, "effective_density_of_valence_states_at_300_K_per_cm3": 1.2e+21, "distance_to_the_next_valence_band_of_its_spin_eV": 0.37}, "ground_state": {"method": "r²SCAN+U", "program": "dft", "energy_above_hull_meV_per_atom": 19, "magnetic_order": "antiferromagnetic"}, "notes_on_the_results": {"notes": ["Electrons: 19.6 mₑ along a, 25.7 along b and 930 normal to the ab plane, with a harmonic mean of 33.0. Their density-of-states mass, with all bands and valleys, is 14.5 mₑ. At the edge's own wavevector, the next band of its spin lies 0.17 eV higher. Among the states within 0.1 eV of the edge, that vertical distance falls to about 0.01 eV.", "Holes: 17.1 mₑ along b, 19.7 along a and 870 normal to the ab plane, with a harmonic mean of 27.2. Their density-of-states mass, with all bands and valleys, is 13.3 mₑ. At the edge's own wavevector, the next band of its spin lies 0.48 eV lower. Among the states within 0.1 eV of the edge, that vertical distance falls to about 0.37 eV.", "The magnetic cell is twice as large as the crystal's primitive cell. That folds the bands, so the next band can be the same one, brought from another wavevector."], "on_the_method": {"known_error": "We have no test on magnets or on bands as narrow as its electrons' and holes', whose masses depend strongly on the functional and the U, and whose real carriers often hop as small polarons."}}, "run_times": {"this_property": ["r²SCAN+U single point with band energies, 4 runs (20 atoms, 112 k-points, spin-polarised): from 39 s (bands at 24 k-points) to 60 s (bands at 320 k-points) on 16 vCPUs (Intel Xeon), summing to 3.4 min.", "BoltzTraP2, band interpolation and Boltzmann transport (20 atoms, 16 bands, 86 irreducible k-points): 4 s on 4 vCPUs (AMD EPYC).", "Together these used 54 vCPU-minutes."]}}